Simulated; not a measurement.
{"formula": "Na2Al2Se3S", "space_group": "C2", "property": "effective masses", "method": {"name": "r²SCAN+rVV10 without spin–orbit coupling or phonons, as the bare bands' conductivity masses, averaged over each edge's carriers at 300 K", "program": "The DFT code and BoltzTraP2 26.3.1", "known_error": "In our tests against HSE06 with spin–orbit coupling, r²SCAN's mean masses were 8% off for the electrons of 12 semiconductors and 13% off for the holes of nine, which were mostly too light."}, "notes": ["A carrier's mass is the harmonic mean over directions.", "The distance to the next band is the least at one k-point, among the states within 0.1 eV of the edge.", "The remaining notes are on the crystal's structure and ground state.", "The gap in r²SCAN+rVV10 is typically 20 to 30% too narrow, by our tests."], "structure": {"cell": {"a": 11.161, "b": 6.575, "c": 6.498, "beta": 124.13}, "sites": [["Na", "4c", 0.1131, 0, 0.8555], ["Al", "4c", 0.1219, 0.5162, 0.3776], ["Se", "2a", 0, 0.325, 0], ["Se", "4c", 0.2502, 0.2656, 0.6936], ["S", "2b", 0, 0.6949, 0.5]], "relaxed_in": "r²SCAN+rVV10", "starting_structure": "a calculated one from the Open Quantum Materials Database"}, "values": {"electron_mass_mₑ": 0.26, "electron_masses_by_direction_mₑ": {"normal to the ab plane": 0.25, "along b": 0.26, "along a": 0.27}, "electron_density_of_states_mass_mₑ": 0.25, "effective_density_of_conduction_states_at_300_K_per_cm3": 3.2e+18, "conduction_bottom_at": "Γ", "distance_to_the_next_conduction_band_eV": 0.52, "hole_mass_mₑ": 1.2, "hole_masses_by_direction_mₑ": {"at 24° from [101]": 0.84, "at 11° from [10−1]": 1.3, "along b": 1.8}, "hole_density_of_states_mass_mₑ": 1.5, "effective_density_of_valence_states_at_300_K_per_cm3": 4.8e+19, "valence_top_at": "Γ", "distance_to_the_next_valence_band_eV": 0.29}, "ground_state": {"method": "r²SCAN+rVV10", "program": "dft", "energy_above_hull_meV_per_atom": 6, "magnetic_order": "none"}, "run_times": {"this_property": ["r²SCAN+rVV10 single point with band energies, 5 runs (8 atoms, 48 k-points): from 6 s (bands at 88 k-points) to 36 s (bands at 255 k-points) on 16 vCPUs, summing to 1.7 min.", "BoltzTraP2, band interpolation and Boltzmann transport (8 atoms, 4 bands, 606 irreducible k-points): 8 s on 4 vCPUs (Intel Xeon).", "Together these used 28 vCPU-minutes."]}}